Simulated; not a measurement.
{"material": "AlN with Zn on 16.7% of the cation sites and Zr on 16.7% of the cation sites, as a (0001) film at -3% biaxial strain", "series": ["AlN with 8 X on cation sites and 8 Zr on cation sites, in a cell of 48 formula units, as a film at -3% strain: the element X changes", "AlN with 8 Zn on cation sites and 8 X on cation sites, in a cell of 48 formula units, as a film at -3% strain: the element X changes", "AlN with n Zn on cation sites and n Zr on cation sites, in a cell of 48 formula units, as a film at -3% strain: the number n changes", "AlN with 8 Zn on cation sites and 8 Zr on cation sites, in a cell of 48 formula units, as a film: the strain changes"], "method": "Plane-wave PAW DFT in our DFT code, with static nuclei, in a neutral periodic cell of 48 formula units, Al32Zn8Zr8N48. Structures were searched with the learned potential PET-MAD, which also proposed the steps, and relaxed on r²SCAN+rVV10's forces at the k-point (¼, ¼, ¼). Values in r²SCAN, PBEsol and LDA are each relaxed again in that functional, on its own lattice, and HSE06's are single points on the r²SCAN+rVV10 structures. Energies, gaps and charges are taken on four k-points that include Γ, after a search for lower electronic states, which also tries spin in the main method, and in the others if the gap is narrow. A gap is between the last filled and the first empty level there, a defect's included. The smooth cutoff is centred at 570 eV, or 510 eV in HSE06. The film is a bulk cell with no surfaces, whose plane is held at this strain from the same composition's stress-free wurtzite phase (positive is tensile). Its height is free. The cations are in one fixed quasi-random arrangement. VASP 6.6.1 repeated the r²SCAN+rVV10 points at (¼, ¼, ¼) and 600 eV. Coordinations are Hoppe's effective ones, with their weighted bond lengths. The layered structure is the wurtzite's own cell, relaxed with each column's mean buckling held at zero, so it needn't be a minimum. Two cells' levels are lined up by the mean electrostatic potential at their N atoms. There is no vibrational, surface or interface energy.", "known_errors": ["The checks against measurements give mean differences, for r²SCAN+rVV10 unless another method is named. Our marks were set beforehand. A value's is in brackets, and changes between compositions or stresses have to be within 50% of their size, with 80% going the right way.", "The lattice constant a, against AlScN and GaScN films: 0.8% off on 13 values (mark 1%); the changes are 31% off; 9 of 9 go the right way. This met our marks.", "The ratio c/a, against AlScN, AlBN, GaScN and ZnMgO films: 0.9% off on 20 values (mark 1.5%); the changes are 33% off; 12 of 12 go the right way. This met our marks.", "The HSE06 gap, against AlScN, AlBN, AlYN and ZnMgO films: 12% off on 13 values (mark 10%); the changes are 39% off; 7 of 8 go the right way. This missed our marks.", "The dopant's share past which rock salt is lower than wurtzite, against where it first appears in films: 33% off on 4 values (mark 25%). This missed our marks. It's 49% against 35 to 40% in AlScN, 37% against 58% in ZnMgO, and 19% against 30% in AlCrN.", "Other dopants weren't checked, nor the effects of vacancies or strain.", "VASP's r²SCAN+rVV10 differs by 1% on 7 energies (of 339 meV per formula unit on average).", "In undoped crystals, on 33 energies (of 350 meV per formula unit on average), the differences from the RPA are 3% for r²SCAN+rVV10, 5% for r²SCAN, 9% for PBEsol, 6% for LDA and 4% for HSE06.", "A doped cell's stress-free phases are searched twice, the second time harder. So a lower form may remain.", "Another quasi-random arrangement of the dopants changed 36 energies between phases by 5% on average, and 27 meV per formula unit at most."], "energy_over_the_wurtzite_phase_meV_per_formula_unit": {"layered hexagonal (held flat)": {"r²SCAN+rVV10": 509.2, "r²SCAN": 502.5, "PBEsol": 473.0, "LDA": 487.2, "HSE06": 505.0, "r²SCAN+rVV10 in VASP": 513.0, "methods_agree_on_the_sign": "yes"}}, "lowest_of_these": {"r²SCAN+rVV10": "wurtzite", "r²SCAN": "wurtzite", "PBEsol": "wurtzite", "LDA": "wurtzite", "HSE06": "wurtzite", "r²SCAN+rVV10 in VASP": "wurtzite"}, "changes": {"from": "AlN with Zn on 16.7% of the cation sites and Zr on 16.7% of the cation sites, as a (0001) film at 0% biaxial strain", "the layered hexagonal (held flat) phase's energy over the wurtzite phase's, in meV per formula unit": {"r²SCAN+rVV10": 196.9, "r²SCAN": 185.6, "PBEsol": 196.5, "LDA": 204.4, "HSE06": 194.8, "methods_agree_on_the_sign": "yes"}, "the wurtzite phase's gap, in eV": {"r²SCAN+rVV10": -0.12, "r²SCAN": -0.12, "PBEsol": -0.13, "LDA": -0.11, "HSE06": -0.17, "methods_agree_on_the_sign": "yes"}, "the wurtzite phase's last filled and first empty levels, in eV": {"HSE06": [0.01, -0.16]}}, "phases": {"wurtzite": {"search": "PET-MAD relaxed 17 starts, of which 17 kept this phase, and r²SCAN+rVV10 refined 1.", "r²SCAN+rVV10": {"a_A": 3.124, "c_A": 5.192, "c_over_a": 1.662, "mean_u": 0.3756, "least_and_most_buckling_of_a_column_A": [0.44, 0.74], "volume_per_cation_site_A3": 21.94, "by_element": {"Al": {"coordination": 4.0, "bond_A": 1.876, "bader_charge_e": 2.5}, "Zn": {"coordination": 3.9, "bond_A": 2.01, "bader_charge_e": 1.08}, "Zr": {"coordination": 3.9, "bond_A": 2.042, "bader_charge_e": 2.27}, "N": {"coordination": 3.8, "bond_A": 1.914, "bader_charge_e": -2.23}}, "mean_stress_in_the_plane_GPa": -11.3}, "r²SCAN": {"a_A": 3.128, "c_A": 5.2}, "PBEsol": {"a_A": 3.128, "c_A": 5.196}, "LDA": {"a_A": 3.104, "c_A": 5.152}, "gap_eV": {"r²SCAN+rVV10": 2.04, "r²SCAN": 2.06, "PBEsol": 1.7, "LDA": 1.67, "HSE06": 2.81}}, "layered hexagonal (held flat)": {"r²SCAN+rVV10": {"a_A": 3.124, "c_A": 5.014, "c_over_a": 1.605, "mean_u": 0.5, "least_and_most_buckling_of_a_column_A": [0.0, 0.0], "volume_per_cation_site_A3": 21.19, "by_element": {"Al": {"coordination": 3.3, "bond_A": 1.796, "bader_charge_e": 2.5}, "Zn": {"coordination": 3.2, "bond_A": 1.907, "bader_charge_e": 1.05}, "Zr": {"coordination": 3.9, "bond_A": 2.027, "bader_charge_e": 2.29}, "N": {"coordination": 3.2, "bond_A": 1.837, "bader_charge_e": -2.23}}, "mean_stress_in_the_plane_GPa": -32.4}, "r²SCAN": {"a_A": 3.128, "c_A": 5.148}, "PBEsol": {"a_A": 3.128, "c_A": 4.979}, "LDA": {"a_A": 3.104, "c_A": 4.917}, "gap_eV": {"r²SCAN+rVV10": 2.05, "r²SCAN": 2.25, "PBEsol": 1.69, "LDA": 1.61, "HSE06": 2.82}, "last_filled_and_first_empty_levels'_shifts_from_the_wurtzite_phase_eV": {"HSE06": [0.19, 0.2]}}}, "r²SCAN+rVV10_structure_of_the_wurtzite_phase": {"cell_A": [[9.372, 0.0, 0.0], [0.0, 10.821, 0.0], [0.0, 0.0, 10.383]], "fractional_positions": {"Al": "0.9919 0.0103 0.9976; 0.1657 0.2416 0.9984; 0.0029 0.1624 0.2468; 0.9947 0.0076 0.4994; 0.1620 0.2467 0.5021; 0.9989 0.1682 0.7478; 0.1656 0.4094 0.7490; 0.9998 0.6758 0.2644; 0.1625 0.9293 0.2486; 0.9987 0.4995 0.5162; 0.9868 0.6660 0.7487; 0.1631 0.9345 0.7528; 0.3291 0.1664 0.2542; 0.5029 0.4042 0.2487; 0.5071 0.2435 0.4976; 0.3363 0.4912 0.9988; 0.5045 0.7547 0.9887; 0.5013 0.9279 0.2535; 0.5128 0.7574 0.5070; 0.4984 0.9167 0.7453; 0.8299 0.2400 0.9898; 0.6687 0.1571 0.2541; 0.6692 0.9982 0.4988; 0.8344 0.2450 0.5072; 0.6670 0.1608 0.7387; 0.8264 0.4116 0.7457; 0.6596 0.5004 0.9885; 0.8361 0.9249 0.2539; 0.6731 0.4996 0.5130; 0.8344 0.7559 0.5074; 0.6661 0.6684 0.7506; 0.8331 0.9200 0.7486", "Zn": "0.1670 0.4061 0.2566; 0.3409 0.9990 0.0041; 0.3405 0.0092 0.4974; 0.3328 0.1618 0.7390; 0.5019 0.4103 0.7481; 0.3394 0.6684 0.7609; 0.6679 0.9904 0.9982; 0.8212 0.7606 0.0005", "Zr": "0.9970 0.4924 0.9971; 0.1538 0.7644 0.9795; 0.1780 0.7663 0.5207; 0.5018 0.2386 0.9946; 0.3306 0.6675 0.2288; 0.3404 0.4909 0.5034; 0.8349 0.4072 0.2601; 0.6690 0.6715 0.2491", "N": "0.9970 0.0028 0.1838; 0.1637 0.2395 0.1813; 0.9962 0.1699 0.4318; 0.1525 0.4149 0.4486; 0.9967 0.0053 0.6816; 0.1533 0.2527 0.6811; 0.9982 0.1732 0.9334; 0.1775 0.4074 0.9339; 0.9981 0.5153 0.1976; 0.1493 0.7627 0.1895; 0.0002 0.6655 0.4496; 0.1518 0.9261 0.4289; 0.9970 0.4988 0.6994; 0.1519 0.7593 0.7211; 0.9834 0.6601 0.9271; 0.1562 0.9407 0.9316; 0.3329 0.0013 0.2028; 0.5042 0.2408 0.1999; 0.3321 0.1861 0.4335; 0.5263 0.4108 0.4297; 0.3306 0.9836 0.6838; 0.5108 0.2431 0.6748; 0.3224 0.1677 0.9339; 0.4985 0.4201 0.9424; 0.3433 0.4849 0.1851; 0.5035 0.7682 0.1749; 0.3498 0.6735 0.4332; 0.5142 0.9113 0.4322; 0.3211 0.4990 0.6935; 0.5081 0.7513 0.6845; 0.3369 0.6605 0.9708; 0.4983 0.9079 0.9240; 0.6696 0.9982 0.1972; 0.8330 0.2366 0.1777; 0.6745 0.1642 0.4363; 0.8367 0.4155 0.4581; 0.6678 0.9965 0.6807; 0.8334 0.2480 0.6868; 0.6781 0.1613 0.9188; 0.8167 0.4062 0.9333; 0.6613 0.4920 0.1770; 0.8450 0.7598 0.2007; 0.6737 0.6644 0.4489; 0.8366 0.9172 0.4393; 0.6754 0.5066 0.6894; 0.8309 0.7532 0.6876; 0.6584 0.6615 0.9352; 0.8471 0.9221 0.9268"}}, "run_times": ["one phase's search with PET-MAD, and its r²SCAN+rVV10 relaxations in our DFT code, 2 runs (96 atoms): 192 to 258 s each on 8 vCPUs (AMD EPYC).", "one phase's r²SCAN+rVV10 relaxations in our DFT code as a clamped film, with starts and steps from PET-MAD (96 atoms): 292 s on 8 vCPUs (Intel Xeon).", "one route's r²SCAN+rVV10 relaxations and elastic bands in our DFT code, with starts and steps from PET-MAD (96 atoms): 1,867 s on 8 vCPUs (AMD EPYC 9755).", "r²SCAN+rVV10 single points in our DFT code, with a search for lower electronic states and Bader charges (96 atoms): 461 s on 8 vCPUs (AMD EPYC 9755).", "the phases, bands and saddle relaxed again in r²SCAN, in our DFT code, with steps from PET-MAD (96 atoms): 872 s on 8 vCPUs (AMD EPYC 9755).", "r²SCAN single points in our DFT code, with a search for lower electronic states (96 atoms): 251 s on 8 vCPUs (AMD EPYC 9755).", "the phases, bands and saddle relaxed again in PBEsol, in our DFT code, with steps from PET-MAD (96 atoms): 646 s on 8 vCPUs (AMD EPYC 9755).", "PBEsol single points in our DFT code, with a search for lower electronic states (96 atoms): 50 s on 8 vCPUs (AMD EPYC 9755).", "the phases, bands and saddle relaxed again in LDA, in our DFT code, with steps from PET-MAD (96 atoms): 652 s on 8 vCPUs (AMD EPYC 9755).", "LDA single points in our DFT code, with a search for lower electronic states (96 atoms): 46 s on 8 vCPUs (AMD EPYC 9755).", "HSE06 single points in our DFT code, with a search for lower electronic states (96 atoms): 27 s on one H100."]}